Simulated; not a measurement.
{"formula": "C10H12MoO2S4", "space_group": "P-1", "property": "refractive index and optical absorption", "method": {"name": "r²SCAN+rVV10 by independent particles, moved to HSE06's gap, without excitons, local fields, phonons or spin–orbit coupling", "program": "dft", "known_error": "In our tests on three crystals of molecules or rare-gas atoms the refractive index was 6 to 9% too high, partly because their relaxed cells are denser than the measured ones."}, "notes": ["The onsets rest on HSE06's gap, which is too narrow in such crystals, and leave out excitons, which lower a real edge and so take back much of that error, or reverse it. In our two tests, that gap lay 0.3 and 0.4 eV above the measured edge of absorption."], "caution": "The crystal's structure or ground state is in some doubt; see the notes after the results.", "values": {"refractive_index_at_long_wavelengths": 2.22, "electronic_permittivity": 4.93, "refractive_index_at_589_nm": 2.11, "refractive_index_at_589_nm_by_polarisation": {"at 18° from c": 1.93, "at 16° from a": 2.27, "nearly perpendicular to the ac plane": 2.72}, "birefringence_at_long_wavelengths": 0.536, "birefringence_at_589_nm": 0.788, "abbe_number": null, "onset_of_direct_absorption_at_1_per_μm_eV": 1.74, "onset_above_band_gap_eV": 0.0, "onset_of_direct_absorption_at_10_per_μm_eV": 1.84, "direct_absorption_at_589_nm_per_μm": 18, "efficiency_of_an_ideal_solar_cell_0.5_μm_thick_by_direct_absorption_percent": 26.3}, "structure": {"cell": {"a": 7.011, "b": 7.337, "c": 13.635, "alpha": 93.23, "beta": 92.26, "gamma": 95.06}, "sites": [["Mo", "2i", 0.226, 0.2789, 0.2365], ["H", "2i", 0.0724, 0.7804, 0.4841], ["H", "2i", 0.146, 0.6344, 0.1104], ["H", "2i", 0.2225, 0.1246, 0.8505], ["H", "2i", 0.1462, 0.8751, 0.1146], ["H", "2i", 0.1718, 0.3547, 0.8418], ["H", "2i", 0.2349, 0.3197, 0.583], ["H", "2i", 0.2829, 0.914, 0.4546], ["H", "2i", 0.2968, 0.7643, 0.0333], ["H", "2i", 0.2906, 0.7648, 0.5514], ["H", "2i", 0.3801, 0.2726, 0.4826], ["H", "2i", 0.3751, 0.1316, 0.5836], ["H", "2i", 0.4036, 0.3039, 0.8808], ["C", "2i", -0.0015, 0.7396, 0.9877], ["C", "2i", 0.0433, 0.1032, 0.2995], ["C", "2i", 0.1567, 0.7536, 0.0654], ["C", "2i", 0.191, 0.2663, 0.9891], ["C", "2i", 0.2512, 0.2631, 0.885], ["C", "2i", 0.2267, 0.7803, 0.4781], ["C", "2i", 0.2774, 0.6305, 0.4074], ["C", "2i", 0.3717, 0.2726, 0.5626], ["C", "2i", 0.3979, 0.0801, 0.2514], ["C", "2i", 0.4648, 0.6081, 0.3876], ["O", "2i", 0.0585, 1.0028, 0.665], ["O", "2i", 0.4933, 0.9621, 0.2605], ["S", "2i", 0.0586, 0.7343, 0.8672], ["S", "2i", 0.0953, 0.4851, 0.3519], ["S", "2i", 0.3663, 0.2685, 0.0801], ["S", "2i", 0.4832, 0.5587, 0.6973]], "relaxed_in": "r²SCAN+rVV10", "starting_structure": "a measured one from the Crystallography Open Database"}, "ground_state": {"method": "r²SCAN+rVV10", "program": "dft", "energy_above_hull_meV_per_atom": 196, "magnetic_order": "none"}, "notes_on_the_results": {"notes": ["Every transition is moved up by 0.44 eV, which makes the least direct gap 1.74 eV, as in HSE06. That is also its band gap.", "The transition across r²SCAN+rVV10's least direct gap, at Γ, is weak: its Kane energy 2|p|²/m is 0.75 eV, as a mean over polarisations. The first transition at that point whose mean Kane energy is 1 eV or more lies 2.90 eV higher. But absorption is strong just above that gap, so the transition across the least direct gap doesn't describe the edge.", "Some polarisation reaches 1 per μm at 1.74 eV, and each has done so by 3.21 eV. But they don't all reach it at once until 3.42 eV.", "Up to 9 eV, the mean ε₂, smoothed by 0.1 eV, has 7 peaks, of which the lowest in energy and the most prominent are 5.2 at 2.0 eV, 6.3 at 5.1 eV, 4.4 at 5.7 eV and 3.2 at 6.8 eV.", "Light of 589 nm lies above the direct gap, so the index there is the real part of a complex one, which we haven't tested and which can change fast with the wavelength. The mean index doesn't rise from 656 nm to 486, where it is 3.09 and 2.19, so it has no Abbe number.", "Sunlight (AM1.5G) offers 21.2 mA/cm² above the band gap of 1.74 eV, of which a film 500 nm thick on a mirror, with no reflection at its front, absorbs 19.8. With only the radiative loss of a perfect absorber with that gap, a film's efficiency would be 26.3%.", "The remaining notes are on the crystal's structure and ground state.", "Its volume ends 6% smaller than in the measured structure from which it began. The calculation leaves out thermal and zero-point expansion.", "In our tests on crystals of molecules, so narrow a gap in r²SCAN+rVV10 was typically 25 to 40% narrower than HSE06's."]}, "run_times": {"this_property": ["HSE06 single point with band energies (58 atoms, 18 k-points, bands at 6 k-points): 51 s on 32 vCPUs (Intel Xeon).", "r²SCAN+rVV10 single point with independent-particle optics (58 atoms, 24 k-points, 269 bands, k·p interpolation between the k-points): 83 s on 16 vCPUs (Intel Xeon).", "r²SCAN+rVV10 single point with independent-particle optics (58 atoms, 24 k-points, 1 k-point for the optics, 82 empty bands): 61 s on 16 vCPUs (Intel Xeon).", "Together these used 66 vCPU-minutes."]}}